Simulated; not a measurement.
{"formula": "Sr6Ag3Fe5O10Se4", "space_group": "C222", "property": "electric field gradients and quadrupole couplings", "method": {"name": "r²SCAN", "program": "dft", "known_error": "In our tests on 74 crystals, none a known magnet or with a U, 83 quadrupole couplings lay typically 10% from the measured ones, but small ones can be far off, and in four salts with nearly degenerate d orbitals Fe's Mössbauer splittings were mostly 1.6 to 3 times too large."}, "notes": ["The gradients are for atoms at rest. Vzz is the tensor's principal value of largest size. A coupling is the size of eQVzz/h, for the isotope's tabulated quadrupole moment Q (Stone, IAEA, INDC(NDS)-0833, 2021). A site's number counts its element's sites in the structure's order.", "The remaining notes are on the crystal's structure and ground state.", "Without a U, r²SCAN can turn an insulating oxide or halide with moments into a metal.", "r²SCAN can give a metal moments that are too large, or that the real one lacks, and can choose the wrong order."], "caution": "Some of these results are doubtful; see the notes after them.", "values": {"sites": {"Ag1": {"Vzz_1e21_V_per_m2": 3.4, "asymmetry": 0.14}, "Ag2": {"Vzz_1e21_V_per_m2": -1.33, "asymmetry": 0.0}, "Ag3": {"Vzz_1e21_V_per_m2": 3.38, "asymmetry": 0.13}, "Sr1": {"Vzz_1e21_V_per_m2": 0.06, "asymmetry": 0.37, "isotope": "87Sr", "quadrupole_coupling_size_MHz": 0.474, "highest_NQR_line_MHz": 0.078}, "Sr2": {"Vzz_1e21_V_per_m2": 1.37, "asymmetry": 0.84, "isotope": "87Sr", "quadrupole_coupling_size_MHz": 10.1, "highest_NQR_line_MHz": 1.58}, "Fe1": {"Vzz_1e21_V_per_m2": 0.63, "asymmetry": 0.33}, "Fe2": {"Vzz_1e21_V_per_m2": 4.17, "asymmetry": 0.05}, "O1": {"Vzz_1e21_V_per_m2": 5.66, "asymmetry": 0.65, "Vzz_axis": "towards a neighbouring Fe", "isotope": "17O", "quadrupole_coupling_size_MHz": 3.5, "highest_NQR_line_MHz": 0.982}, "O2": {"Vzz_1e21_V_per_m2": 5.76, "asymmetry": 0.69, "Vzz_axis": "towards a neighbouring Fe", "isotope": "17O", "quadrupole_coupling_size_MHz": 3.56, "highest_NQR_line_MHz": 0.993}, "O3": {"Vzz_1e21_V_per_m2": 5.6, "asymmetry": 0.65, "Vzz_axis": "towards a neighbouring Fe", "isotope": "17O", "quadrupole_coupling_size_MHz": 3.47, "highest_NQR_line_MHz": 0.973}, "O4": {"Vzz_1e21_V_per_m2": 5.64, "asymmetry": 0.66, "Vzz_axis": "towards a neighbouring Fe", "isotope": "17O", "quadrupole_coupling_size_MHz": 3.49, "highest_NQR_line_MHz": 0.976}, "O5": {"Vzz_1e21_V_per_m2": 5.42, "asymmetry": 0.0, "Vzz_axis": "along b (towards a neighbouring Fe)", "isotope": "17O", "quadrupole_coupling_size_MHz": 3.36, "highest_NQR_line_MHz": 1.01}, "Se": {"Vzz_1e21_V_per_m2": 14.4, "asymmetry": 0.06}}}, "structure": {"cell": {"a": 5.621, "b": 28.379, "c": 5.621}, "sites": [["Ag", "2a", 0, 0, 0], ["Ag", "2b", 0, 0.5, 0], ["Ag", "2c", 0.5, 0, 0.5], ["Sr", "4k", 0.25, 0.25, 0.7505], ["Sr", "8l", 0.2477, 0.3797, 0.7522], ["Fe", "2d", 0, 0, 0.5], ["Fe", "8l", 0.2492, 0.1843, 0.2507], ["O", "4g", 0, 0.1754, 0], ["O", "4g", 0, 0.3249, 0], ["O", "4h", 0, 0.1756, 0.5], ["O", "4h", 0, 0.3244, 0.5], ["O", "4k", 0.25, 0.25, 0.2484], ["Se", "8l", 0.2391, 0.0657, 0.261]], "relaxed_in": "r²SCAN", "starting_structure": "a calculated one from the Materials Project"}, "ground_state": {"method": "r²SCAN", "program": "dft", "energy_above_hull_meV_per_atom": 72, "magnetic_order": "ferrimagnetic", "kind_of_order_is_decided_in_this_method": false}, "notes_on_the_results": {"notes": ["By Löwdin's projections, O1's p orbital along the axis of Vzz holds 1.63 electrons, and the two across it 1.73 each on average; O2's p orbital along the axis of Vzz holds 1.63 electrons, and the two across it 1.73 each on average; O4's p orbital along the axis of Vzz holds 1.63 electrons, and the two across it 1.73 each on average. These counts move charge from anions to cations, so they compare only between sites with like neighbours, and to about 0.03 electron. In our tests an imbalance of under 0.2 electron followed the gradient poorly.", "At Ag1, Ag2, Ag3, Sr1, Sr2, Fe1, Fe2 and Se, a coarser mesh of k-points may change the gradient by up to a quarter, or by 0.04 × 10²¹ V/m² where it is small.", "The gradients are those of the magnetic state, whose order, uneven filling of the orbitals or slight distortion can give a site a gradient or an asymmetry that the structure's symmetry forbids. Where it makes a site's atoms differ, the largest is given. Vzz runs from +13.7 to +14.4 at Se. An NQR line leaves out the hyperfine field of that order, which would split it.", "Where the asymmetry is near 1, Vzz's sign and axis say little.", "The remaining notes are on the crystal's structure and ground state.", "The magnetic order is undecided, since most of the net moment is that of Fe spins, alone or in chains or layers, on which the other spins' couplings largely cancel, and no order was obtained that differs only in that these alternate."]}, "run_times": {"this_property": ["r²SCAN single point with electric field gradients, 2 runs (28 atoms, spin-polarised): 3.5 min (243 k-points) and 4.4 min (128 k-points) on 16 vCPUs (AMD EPYC).", "r²SCAN single point (28 atoms, 196 k-points, spin-polarised): 5.4 min on 16 vCPUs (AMD EPYC).", "Together these used 3.6 vCPU-hours."]}}